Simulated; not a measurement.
{"material": "amorphous Si₇₇K₁₄Mg₉ oxide", "nominal_atomic_percent": {"K": 5.19, "Mg": 3.33, "O": 62.96, "Si": 28.52}, "how_its_cells_were_made": "The learned potential PET-MAD-S 1.6 cooled 6 melts of about 101 atoms (starting temperature 3900 to 4500 K) at 86 to 99 K/ps, with its pressure corrected to DFT's, to 45% of their starting temperature, and then to 300 K in a few ps. VASP, in r²SCAN+rVV10 without spin, then relaxed each glass's atoms and volume at 0 K. Springs kept the hot anions from pairing. So fast a quench leaves more disorder than a real glass has, and the composition may really crystallise or unmix.", "cell": "Number 5 of 6. One cell's values scatter about the glass's.", "atoms_in_the_cell": {"K": 6, "Mg": 3, "O": 64, "Si": 29}, "structure": {"method": "A learned potential's quench, last relaxed in r²SCAN+rVV10 by our DFT code.", "cubic_cell_side_angstrom": 11.532, "positions_angstrom": {"K": [[8.7, 2.75, 7.4], [2.61, 0.19, 3.58], [10.44, 6.78, 1.21], [8.61, 9.94, 7.53], [8.25, 6.53, 7.89], [1.32, 3.25, 2.44]], "Mg": [[0.23, 10.13, 7.49], [2.32, 9.59, 9.44], [0.68, 10.61, 0.85]], "O": [[0.96, 8.51, 8.65], [11.51, 6.52, 5.36], [2.16, 10.71, 10.95], [4.32, 9.06, 3.51], [5.11, 5.54, 0.23], [4.67, 3.87, 9.83], [6.21, 9.97, 0.16], [5.76, 0.67, 4.39], [4.16, 7.89, 5.8], [3.54, 3.5, 0.66], [11.29, 8.1, 3.41], [0.78, 1.83, 5.24], [6.56, 8.41, 7.88], [10.86, 11.33, 4.14], [3.7, 10.44, 5.76], [0.94, 4.03, 9.59], [10.86, 9.35, 0.21], [11.23, 6.24, 7.91], [6.84, 4.55, 8.24], [7.61, 0.53, 0.15], [0.48, 4.7, 0.68], [11.28, 1.77, 9.15], [7.07, 2.58, 3.02], [1.51, 0.93, 1.14], [8.14, 11.13, 4.45], [5.18, 8.06, 10.18], [6.27, 2.06, 8.72], [8.63, 2.83, 0.93], [4.37, 5.41, 5.75], [0.5, 4.21, 6.35], [4.06, 0.93, 0.27], [6.42, 11.06, 9.35], [4.52, 0.37, 7.76], [0.38, 6.52, 10.39], [2.44, 7.39, 2.75], [6.68, 7.45, 0.82], [1.51, 8.74, 4.87], [2.7, 5.5, 10.77], [6.13, 9.73, 5.26], [2.04, 10.84, 7.83], [9.23, 0.65, 2.23], [4.03, 9.38, 8.3], [4.47, 2.07, 2.65], [10.19, 0.86, 11.32], [6.02, 2.78, 0.66], [2.16, 6.27, 6.83], [8.49, 9.82, 10.47], [10.73, 8.92, 6.22], [7.12, 4.95, 1.8], [4.54, 3.37, 7.37], [10.07, 8.09, 9.46], [2.83, 3.28, 5.4], [10.76, 10.65, 9.41], [4.37, 6.8, 8.11], [5.4, 3.23, 4.86], [9.64, 1.71, 4.85], [10.87, 0.21, 6.83], [6.91, 0.29, 6.76], [8.76, 0.83, 9.03], [1.56, 9.82, 2.32], [2.22, 1.75, 10.18], [4.23, 8.42, 1.01], [5.03, 6.56, 2.66], [1.79, 2.39, 7.69]], "Si": [[11.5, 7.34, 9.08], [1.19, 2.49, 9.2], [10.07, 9.47, 10.38], [7.23, 3.33, 1.58], [0.62, 5.81, 6.64], [6.0, 6.09, 1.42], [6.07, 0.58, 8.18], [11.0, 0.86, 5.43], [6.73, 11.23, 5.24], [5.6, 8.49, 0.12], [3.98, 7.82, 2.49], [11.5, 8.14, 5.09], [5.65, 3.59, 8.56], [1.48, 2.92, 6.23], [10.19, 0.7, 9.64], [3.99, 4.62, 11.07], [3.74, 6.59, 6.65], [3.54, 10.69, 7.37], [4.3, 3.82, 5.88], [9.37, 0.43, 3.8], [2.46, 0.7, 11.4], [7.22, 10.8, 10.74], [5.68, 2.14, 3.74], [4.53, 2.27, 1.01], [8.94, 1.22, 0.74], [1.36, 8.56, 3.22], [1.1, 5.1, 10.84], [5.19, 8.17, 8.56], [4.58, 9.24, 5.09]]}}, "density": {"method": "The volume that VASP's r²SCAN+rVV10 gave after the learned potential's quench.", "known_error": "It was 4% from the measured density (root mean square) in 45 oxide glasses and dense films.", "g_per_cm3": 2.32}, "thermal_conductivity": {"method": "Calculated by the harmonic theory of Allen and Feldman, in r²SCAN+rVV10 without spin, by our plane-wave PAW DFT code. That relaxed the cell's atoms again at its volume, to 0.003 eV/Å, and found its force constants by perturbation theory, at 500 eV and Γ. They were interpolated to 4×4×4 wavevectors, with the long-ranged forces of the Born charges. A mode's diffusivity sums its couplings to the others by the heat flux, and we gave that sum's delta function a Gaussian's standard deviation of 1.4 meV, which is four spacings of the lower half of the modes. The modes have Bose–Einstein statistics, and the structure is frozen at every temperature. Anharmonicity, the long free paths of sound waves, any electrons' heat and a film's interfaces are left out.", "known_error": "It usually reads low, and it failed its check on films. For about 55 bulk oxide glasses at room temperature, it gave a median 0.8 of the measured value, and 0.65 to 1.1 for eight in ten. About a quarter of those were measured as diffusivities, which we multiplied by our own heat capacities. For 19 oxide and nitride films the median was 0.8 too, but that range was 0.5 to 1.6, and it predicted the changes between one laboratory's films no better than assuming none. In–Zn and In–Ga–Zn oxides read 0.45 to 0.75, and no oxide of Hf or Zr could be checked. Other temperatures are nearly unchecked, and the cold values can be much lower still, as Si₃N₄'s was at 100 K.", "at_300_k_w_per_m_k": 0.786, "along_x_y_and_z_at_300_k_w_per_m_k": [0.624, 0.841, 0.892], "by_temperature_w_per_m_k": {"100 K": 0.405, "150 K": 0.553, "200 K": 0.656, "250 K": 0.73, "300 K": 0.786, "400 K": 0.862, "500 K": 0.91, "600 K": 0.941}}, "dielectric_response": {"method": "Perturbation theory in r²SCAN+rVV10 by our DFT code, on a shifted 2×2×2 mesh, with the ions' part from the harmonic modes at Γ. One soft mode can dominate that part in a cell.", "known_error": "These weren't themselves checked against measurements. In 356 oxide cells both constants were a median 2% above those of a method in VASP, whose static constant erred by about 25% against measured oxides. That one was 1.6 to 1.8 times too high for five of nine films with much La or Zr, and only 0.4 to 0.6 of the four highest measured constants, those of Nb₂O₅, SrTa₂O₆, LaLuO₃ and a bismuth borate.", "electronic_dielectric_constant": 2.2, "static_dielectric_constant": 4.68, "mean_born_charges_e": {"K": 1.18, "Mg": 1.93, "O": -1.6, "Si": 3.09}}, "run_times": ["r²SCAN+rVV10 relaxation, perturbation theory with a field and Allen–Feldman sums in our DFT code (102 atoms): 502 s on 16 vCPUs (AMD EPYC)."]}